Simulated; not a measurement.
{"formula": "Ba2(C3O3N3)(OCN)", "space_group": "P-1", "property": "Seebeck coefficient against doping and temperature", "of": {"carriers": "holes"}, "method": {"name": "Boltzmann equation at a constant relaxation time, on r²SCAN's bands with spin–orbit coupling", "program": "The DFT code and BoltzTraP2 26.3.1", "known_error": "In our only tests with gaps over 1 eV in r²SCAN, on three oxides and TiCoSb, whose gaps reach 2.2 eV, it fell short of all 14 measured coefficients, typically by a third. Our checks add no k-points between the lines that a note describes, so a value can occasionally be off by several times what they show, above all where many bands cross near an edge, as in a supercell."}, "notes": ["Each mass is that of one parabolic band with as many holes and the same conductivity or Seebeck coefficient.", "The values without an axis are for grains of all orientations side by side. In so low a symmetry the axes are the conductivity's principal ones, which are found anew at each doping and temperature.", "While one sign of carrier conducts, the coefficient depends on how the relaxation time changes with energy, and not on its length. The second set of values has scattering in proportion to the density of states, which in doped crystals missed measurements by more, nearly always falling short, and sometimes had the wrong sign.", "Doping only moves the Fermi level in the static crystal's bands, which is crude at 10²¹ per cm³. Phonon drag and polarons are left out, and whether the crystal can be so doped or so heated isn't calculated.", "The remaining notes are on the crystal's structure and ground state.", "A real form can lie above another if it is made at high pressure or temperature. DFT can also misrank two forms, as r²SCAN puts rutile above anatase, and hcp Co above bcc.", "The gap in r²SCAN is typically 20 to 30% too narrow, by our tests."], "caution": "Some of these results are doubtful; see the notes after them.", "structure": {"cell": {"a": 6.937, "b": 7.123, "c": 9.141, "alpha": 83.25, "beta": 76.47, "gamma": 61.22}, "sites": [["Ba", "2i", 0.1203, 0.1906, 0.1268], ["Ba", "2i", 0.2399, 0.2156, 0.6227], ["C", "2i", 0.2063, 0.756, 0.5086], ["C", "2i", 0.2271, 0.6935, 0.1537], ["C", "2i", 0.4019, 0.4278, 0.8505], ["C", "2i", 0.4416, 0.3498, 0.2349], ["O", "2i", 0.0345, 0.8471, 0.1361], ["O", "2i", 0.1012, 0.6571, 0.5556], ["O", "2i", 0.2299, 0.3941, 0.8734], ["O", "2i", 0.4526, 0.17, 0.285], ["N", "2i", 0.2366, 0.5074, 0.2138], ["N", "2i", 0.3023, 0.8568, 0.4616], ["N", "2i", 0.3743, 0.6213, 0.7944], ["N", "2i", 0.4055, 0.7314, 0.1167]], "relaxed_in": "r²SCAN", "starting_structure": "a measured one from the Crystallography Open Database"}, "values": {"net_doping_per_cm3": [1e+18, 1e+19, 1e+20, 1e+21], "seebeck_coefficient_microvolt_per_K": {"300 K": [754, 556, 357, 153], "600 K": [800, 601, 402, 203], "900 K": [838, 640, 442, 245]}, "seebeck_coefficient_with_scattering_by_density_of_states_microvolt_per_K": {"300 K": [782, 584, 385, 188], "600 K": [815, 616, 418, 215], "900 K": [834, 636, 437, 236]}, "seebeck_coefficient_by_axis_microvolt_per_K": {"best conducting": {"300 K": [748, 550, 351, 147], "600 K": [794, 596, 397, 198], "900 K": [830, 632, 433, 236]}, "second": {"300 K": [772, 573, 374, 164], "600 K": [795, 597, 398, 196], "900 K": [848, 649, 451, 257]}, "third": {"300 K": [747, 548, 350, 149], "600 K": [814, 616, 417, 221], "900 K": [843, 644, 446, 247]}}, "conductivity_over_relaxation_time_1e18_per_ohm_m_s": {"300 K": [0.0015, 0.015, 0.15, 1.3], "600 K": [0.001, 0.01, 0.1, 0.94], "900 K": [0.00083, 0.0083, 0.083, 0.78]}, "conductivity_over_relaxation_time_by_axis_1e18_per_ohm_m_s": {"best conducting": {"300 K": [0.0022, 0.022, 0.21, 1.8], "600 K": [0.0014, 0.014, 0.14, 1.3], "900 K": [0.0011, 0.011, 0.11, 1.0]}, "second": {"300 K": [0.0012, 0.012, 0.12, 1.1], "600 K": [0.00087, 0.0086, 0.086, 0.79], "900 K": [0.0007, 0.007, 0.07, 0.67]}, "third": {"300 K": [0.0011, 0.011, 0.11, 0.91], "600 K": [0.00078, 0.0078, 0.078, 0.73], "900 K": [0.00067, 0.0067, 0.067, 0.63]}}, "fermi_level_below_the_valence_band_top_eV": {"300 K": [-0.19, -0.13, -0.07, 0.0], "600 K": [-0.41, -0.29, -0.17, -0.04], "900 K": [-0.64, -0.47, -0.29, -0.1]}, "conductivity_mass_in_electron_masses": {"300 K": [19, 19, 19, 22], "600 K": [27, 28, 28, 30], "900 K": [34, 34, 34, 36]}, "seebeck_mass_in_electron_masses": {"300 K": [7.5, 7.5, 7.4, 6.3], "600 K": [5.3, 5.3, 5.3, 4.9], "900 K": [4.8, 4.8, 4.8, 4.7]}, "highest_power_factor_over_relaxation_time_1e10_W_per_m_K2_s": {"300 K": 3.3, "600 K": 3.9, "900 K": 4.7}, "doping_at_that_power_factor_per_cm3": {"300 K": 6e+20, "600 K": 1e+21, "900 K": 1e+21}, "seebeck_coefficient_at_that_power_factor_microvolt_per_K": {"300 K": 202, "600 K": 203, "900 K": 245}, "gap_of_these_bands_eV": 4.85}, "ground_state": {"method": "r²SCAN", "program": "dft", "energy_above_hull_meV_per_atom": 28, "magnetic_order": "none"}, "notes_on_the_results": {"notes": ["The holes are so heavy that they may hop rather than move in bands, which the calculation assumes.", "The bands have a gap of 4.85 eV, against a gap of 4.85 eV without spin–orbit coupling.", "Within 0.3 eV of their top, the valence bands have maxima at Γ (one valley), at the zone-boundary point k = (0, 0.5, 0) (one valley, 0.10 eV lower), at the zone-boundary point k = (0, 0, 0.5) (one valley, 0.21 eV lower) and at the zone-boundary point k = (0.5, 0, 0) (one valley, 0.28 eV lower). Here k is in the reciprocal axes of the conventional cell. Valleys with a barrier of under 15 meV between them count as one. Where two bands cross, the interpolation can make the crossing look like a valley.", "The sums count the calculated bands' states within 1.2 eV of the band edges, with BoltzTraP2's limit on the Fermi function's argument (fd._FD_XMAX) set to 60. For the second set, our script finds the mean squared velocity at each energy in bins of 0.005 meV, on up to eight randomly shifted k-meshes.", "BoltzTraP2 interpolated the bands from 1,172 k-points that symmetry leaves distinct, and misses further points near the edges by about 1 meV. The crystal's lattice planes lie up to 8.9 Å apart, so each k-point near a band edge was put on a line of 16 across the zone, at right angles to those planes. As a check, the sums were repeated with lines of half as many, and with a Fourier series that is smoother from one line to the next, each time with other random shifts. That changes the given tables of Seebeck coefficients and conductivities by 1% or less, with a coefficient's size taken as at least 86 μV/K and at most 500.", "The highest power factor is sought among the dopings of 10¹⁷ to 10²¹ per cm³ that give the coefficient the carriers' own sign, and leave the Fermi level within 0.5 eV of the gap. At 600 and 900 K it is still rising at one of those limits.", "The remaining notes are on the crystal's structure and ground state.", "The crystal lies 28 meV per atom above another structure of this formula, one from the Materials Project in space group R-3c."]}, "run_times": {"this_property": ["r²SCAN+SOC single point with band energies, 2 runs (28 atoms, 40 k-points): 53 s (bands at 62 k-points) and 2.1 min (bands at 160 k-points) on 16 vCPUs (AMD EPYC).", "r²SCAN+SOC single point with band energies, 5 runs (28 atoms, 40 k-points): from 4.7 min to 12 min (both of those: bands at 198 k-points) on 16 vCPUs (Intel Xeon), summing to 35 min.", "BoltzTraP2, band interpolation and Boltzmann transport, 3 runs (28 atoms, 21 bands): from 30 s (588 irreducible k-points) to 44 s (1,172 irreducible k-points) on 4 vCPUs (AMD EPYC), summing to 1.9 min.", "BoltzTraP2, band interpolation and search for valleys (28 atoms, 21 bands, 186 irreducible k-points): 2 s on 4 vCPUs (Intel Xeon).", "Together these used 10 vCPU-hours."]}}